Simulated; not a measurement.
{"material": "amorphous SiO₂/largely crystalline HfO₂ with an oxide layer of 75% V and 25% Sc", "family": "dipole layers between amorphous silica and largely crystalline hafnia", "design": {"dopant": "V", "codopant": "Sc", "share": 25}, "added_cations_1e14_per_cm2": {"Sc": 1.81, "V": 5.44}, "method": "Learned potentials made this structure. NEP89 quenched the two films, and PET-MAD relaxed them, and then, with every mass set to 25 u, melted the middle of the stack at 5000 K, held it at 3200 K for 4.5 ps, cooled it to 1400 K in 9 ps and then to 100 K, and relaxed it. r²SCAN at 500 eV (PAW, Γ point, dipole correction) then relaxed it for up to 12 steps, towards 0.12 eV/Å. Atoms tagged 0 stayed where the potentials put them, and those tagged 2 moved as one body. The undoped stacks' and crystalline oxides' values were calculated beforehand in the DFT code, with the same PAW files. A threshold shift is the vacuum step of a blank, which is the same stack with a layer of HfO₂, less this stack's.", "check_against_measurements": "This method missed its check: for six elements, differences between mean shifts were 0.32 V off, where 0.25 was allowed and predicting no change gives 0.44. That supports a large change's direction, and not its size. The other quantities are unchecked. Measured with Sc alone, in other stacks: −0.05 V for a whole film of its oxide, with fixed charge taken out (Adachi et al., ECS Transactions 11(4), 157, 2007). No measured shift was compared for V.", "limits": "There is no silicon channel, gate metal or fixed charge, and the layer was put at the interface by hand. The potentials have no explicit long-range electrostatics. PET-MAD's energies favour large dipoles more than r²SCAN's do, so it probably exaggerates differences between layers. The slab's free faces can set its gap. The melt's height is fixed by an assumed volume for each oxide, which the added thickness mostly repeats.", "note": "This is one small glass. Its step scatters from glass to glass by 0.6 to 1.2 V, depending on the layer, so only the mean of many is a prediction. A state's shares are as the DFT code divides it among the atoms, and another division would give other shares.", "zero_of_the_shifts": "The blank only adds HfO₂ to HfO₂, which should shift nothing, yet its vacuum step lies 0.26 ± 0.05 V from that of the stack with no layer, for an unknown cause. So the zero of these shifts is unsure by about that much, and those from the blank were mostly more negative than the measured ones. This layer's mean shift is negative from the blank and positive from the stack with no layer, so the calculation doesn't show which way it moves a threshold.", "threshold_shift_of_all_cells_V": {"mean": -0.127, "standard_error": 0.072, "cells": 121, "mean_from_the_stack_with_no_layer": 0.141}, "r2SCAN": {"vacuum_step_hafnia_less_silica_eV": -1.981, "slab_gap_eV": 2.061, "highest_filled_state_shares": {"Si": 0.0, "O": 0.94, "Hf": 0.04, "Sc": 0.01, "V": 0.01}, "lowest_empty_state_shares": {"Si": 0.0, "O": 0.24, "Hf": 0.01, "Sc": 0.0, "V": 0.74}, "threshold_shift_V": 0.049, "largest_force_left_eV_per_angstrom": 0.112, "dopants": {"Sc": {"effective_coordination_number": 5.42, "oxygen_bond_angstrom": 2.119, "share_of_its_oxygens_on_Si": 0.25, "share_of_its_oxygens_on_Hf": 0.58}, "V": {"effective_coordination_number": 3.74, "oxygen_bond_angstrom": 1.716, "share_of_its_oxygens_on_Si": 0.29, "share_of_its_oxygens_on_Hf": 0.29}}, "Si_O_Si_bridges": 43, "oxygens_on_one_Si": 10, "O_O_bonds": 0}, "structure_from_the_learned_potentials": {"cell_angstrom": [10.5, 10.5, 30.0], "elements": "Si O O O O Si Si O O O Si O Si O O Si Si O Si Si O O O O O O O Si O O Si O O O O O O O Si O Si Si O O Si O Si O O O O Si O O O O Si O O O Si O O Si O O Si O O Si Si Si O Hf Hf O O O O O O O O Hf O Hf O O O O O Hf O Hf O Hf O O O O O Hf Hf O O Hf Hf O O O O O Hf Hf O O O O Hf Hf O O O O Hf Hf O O O O Hf Hf O O Hf Hf O Hf Hf O O O Hf O O Sc V O O O O O V O V O O V O O O O O V O O O Sc V O", "tags": "00000101101101110010101010110010110000110110010101101101111000011010010022122212111111222121212112212111221211122211112212211211122222211221221111111111111111111111111111", "positions_angstrom": [[2.89, 8.423, 5.958], [7.888, 6.806, 6.306], [8.286, 2.009, 7.284], [9.665, 8.575, 5.81], [4.387, 8.602, 5.382], [9.336, 3.184, 11.394], [6.776, 9.222, 8.839], [4.153, 3.557, 9.826], [0.823, 4.786, 13.265], [8.072, 8.752, 7.975], [0.671, 8.439, 10.972], [3.457, 5.187, 13.051], [1.938, 3.24, 7.025], [7.229, 10.478, 9.775], [7.188, 8.338, 12.385], [9.162, 5.973, 10.079], [1.843, 8.073, 8.499], [3.144, 2.26, 6.545], [5.18, 5.03, 16.195], [1.388, 6.0, 6.5], [5.736, 1.906, 10.716], [4.971, 0.527, 5.793], [10.076, 7.302, 10.442], [1.742, 9.541, 5.6], [7.732, 6.2, 10.836], [8.966, 5.626, 8.494], [3.072, 1.657, 18.212], [10.004, 4.171, 14.0], [0.643, 9.047, 7.958], [0.4, 2.81, 6.721], [0.572, 1.046, 10.232], [2.182, 4.626, 6.262], [5.602, 5.341, 14.634], [1.575, 0.229, 13.968], [7.006, 9.18, 5.548], [5.868, 2.868, 6.237], [1.496, 6.551, 8.031], [10.315, 5.756, 6.202], [4.658, 6.13, 13.558], [6.226, 8.088, 9.915], [8.16, 8.385, 6.381], [7.104, 1.105, 10.946], [8.175, 2.29, 10.735], [10.125, 0.452, 6.33], [8.85, 5.644, 6.871], [2.164, 1.509, 10.169], [0.329, 9.528, 6.42], [2.02, 8.203, 10.061], [4.987, 1.571, 8.296], [9.725, 4.537, 10.599], [5.424, 6.556, 12.17], [9.874, 1.693, 7.302], [0.265, 10.014, 10.682], [7.097, 0.52, 12.461], [2.157, 7.042, 5.522], [8.931, 3.683, 12.888], [6.607, 7.268, 11.285], [2.054, 4.062, 11.128], [1.169, 8.256, 12.461], [5.635, 9.435, 7.712], [4.702, 1.822, 6.704], [6.578, 3.609, 8.598], [3.113, 8.473, 7.575], [2.225, 4.258, 12.698], [0.048, 2.095, 11.382], [1.97, 3.516, 8.61], [2.613, 3.089, 9.989], [10.328, 1.296, 8.787], [8.047, 4.34, 6.407], [5.425, 2.712, 9.363], [7.188, 3.207, 7.129], [5.518, 9.542, 6.099], [3.643, 2.111, 22.79], [0.143, 0.64, 24.183], [9.022, 7.676, 19.136], [7.139, 2.11, 22.794], [5.388, 4.598, 24.56], [5.394, 7.039, 24.611], [3.561, 5.247, 16.348], [5.395, 9.847, 24.556], [5.434, 0.876, 16.24], [5.215, 8.788, 17.385], [9.115, 8.54, 20.976], [1.664, 7.453, 19.268], [4.748, 9.562, 12.856], [0.36, 4.486, 20.317], [0.14, 4.638, 22.603], [0.137, 7.362, 22.797], [0.148, 9.889, 22.599], [5.361, 8.751, 20.723], [1.896, 9.844, 24.554], [5.834, 7.288, 19.05], [3.64, 4.639, 22.604], [3.454, 2.236, 20.07], [0.141, 2.113, 22.797], [7.07, 4.494, 20.422], [1.879, 8.629, 21.001], [3.641, 7.359, 22.8], [8.889, 4.598, 24.558], [6.556, 0.651, 18.356], [7.145, 7.358, 22.791], [3.531, 9.745, 20.462], [3.635, 7.392, 16.65], [2.824, 9.348, 18.603], [1.895, 1.786, 24.606], [3.644, 0.64, 24.181], [3.757, 5.205, 20.567], [8.887, 7.042, 24.618], [4.885, 0.786, 20.415], [5.629, 6.301, 17.163], [8.947, 3.84, 20.887], [3.647, 9.884, 22.599], [7.141, 5.892, 24.187], [8.889, 3.228, 23.085], [5.2, 3.47, 20.974], [3.632, 4.031, 18.989], [1.144, 7.159, 14.872], [7.272, 8.757, 19.056], [7.14, 0.642, 24.185], [8.891, 8.478, 23.082], [3.754, 6.953, 19.049], [1.889, 4.594, 24.559], [8.895, 9.851, 24.55], [6.981, 3.259, 18.882], [2.324, 0.104, 17.083], [1.89, 8.475, 23.082], [3.006, 9.225, 15.838], [1.998, 0.713, 20.527], [10.395, 6.254, 19.351], [5.389, 1.791, 24.613], [5.39, 3.23, 23.085], [5.394, 8.476, 23.084], [1.885, 7.036, 24.612], [7.142, 9.888, 22.602], [0.136, 5.89, 24.188], [6.889, 10.381, 20.223], [2.069, 3.418, 21.043], [1.892, 3.228, 23.083], [3.638, 5.89, 24.19], [0.883, 3.581, 18.698], [8.889, 1.791, 24.612], [7.142, 4.636, 22.603], [0.025, 10.216, 20.579], [5.588, 6.008, 20.624], [0.421, 10.334, 16.7], [2.329, 8.668, 13.928], [6.316, 9.61, 13.225], [1.772, 7.142, 17.304], [9.478, 5.364, 14.958], [7.977, 2.302, 16.644], [9.517, 9.161, 14.649], [2.267, 1.949, 15.937], [6.246, 10.017, 16.663], [8.774, 0.596, 20.376], [1.524, 1.826, 14.397], [3.959, 7.332, 14.443], [7.615, 6.158, 19.277], [6.641, 2.339, 17.467], [2.513, 2.758, 13.327], [6.421, 9.386, 14.953], [1.909, 5.94, 20.635], [0.015, 2.702, 14.605], [0.988, 4.895, 16.388], [9.582, 9.27, 16.223], [8.095, 9.922, 16.776], [0.156, 8.963, 19.017], [5.572, 3.545, 16.623], [2.363, 3.633, 17.408], [0.238, 6.294, 15.952], [9.595, 7.538, 16.93]]}, "structure_after_r2SCAN": {"cell_angstrom": [10.5, 10.5, 30.0], "elements": "Si O O O O Si Si O O O Si O Si O O Si Si O Si Si O O O O O O O Si O O Si O O O O O O O Si O Si Si O O Si O Si O O O O Si O O O O Si O O O Si O O Si O O Si O O Si Si Si O Hf Hf O O O O O O O O Hf O Hf O O O O O Hf O Hf O Hf O O O O O Hf Hf O O Hf Hf O O O O O Hf Hf O O O O Hf Hf O O O O Hf Hf O O O O Hf Hf O O Hf Hf O Hf Hf O O O Hf O O Sc V O O O O O V O V O O V O O O O O V O O O Sc V O", "tags": "00000101101101110010101010110010110000110110010101101101111000011010010022122212111111222121212112212111221211122211112212211211122222211221221111111111111111111111111111", "positions_angstrom": [[2.89, 8.423, 5.958], [7.888, 6.806, 6.306], [8.286, 2.009, 7.284], [9.665, 8.575, 5.81], [4.387, 8.602, 5.382], [9.396, 3.154, 11.435], [6.776, 9.222, 8.839], [4.167, 3.556, 9.802], [0.985, 4.706, 13.282], [8.072, 8.752, 7.975], [0.774, 8.418, 11.0], [3.622, 5.061, 13.06], [1.938, 3.24, 7.025], [7.226, 10.476, 9.785], [7.154, 8.314, 12.367], [9.244, 5.955, 10.073], [1.843, 8.073, 8.499], [3.144, 2.26, 6.545], [5.617, 4.942, 16.061], [1.388, 6.0, 6.5], [5.75, 1.916, 10.714], [4.971, 0.527, 5.793], [10.191, 7.254, 10.473], [1.742, 9.541, 5.6], [7.826, 6.224, 10.823], [8.966, 5.626, 8.494], [3.554, 1.48, 18.095], [10.202, 4.064, 14.051], [0.643, 9.047, 7.958], [0.4, 2.81, 6.721], [0.605, 1.017, 10.211], [2.182, 4.626, 6.262], [5.918, 5.217, 14.465], [1.822, 0.137, 13.906], [7.006, 9.18, 5.548], [5.868, 2.868, 6.237], [1.496, 6.551, 8.031], [10.315, 5.756, 6.202], [4.868, 5.985, 13.478], [6.242, 8.072, 9.891], [8.16, 8.385, 6.381], [7.102, 1.097, 10.96], [8.195, 2.266, 10.835], [10.125, 0.452, 6.33], [8.85, 5.644, 6.871], [2.198, 1.482, 10.129], [0.329, 9.528, 6.42], [2.091, 8.208, 10.046], [4.987, 1.571, 8.296], [9.745, 4.5, 10.608], [5.492, 6.447, 12.043], [9.874, 1.693, 7.302], [0.326, 9.987, 10.693], [7.02, 0.482, 12.464], [2.157, 7.042, 5.522], [9.084, 3.635, 12.957], [6.657, 7.241, 11.229], [2.11, 4.038, 11.118], [1.366, 8.248, 12.458], [5.635, 9.435, 7.712], [4.702, 1.822, 6.704], [6.578, 3.609, 8.598], [3.113, 8.473, 7.575], [2.365, 4.177, 12.68], [0.099, 2.063, 11.369], [1.97, 3.516, 8.61], [2.636, 3.066, 9.964], [10.328, 1.296, 8.787], [8.047, 4.34, 6.407], [5.437, 2.709, 9.356], [7.188, 3.207, 7.129], [5.518, 9.542, 6.099], [4.1, 1.936, 22.667], [0.599, 0.466, 24.06], [9.457, 7.495, 19.006], [7.595, 1.936, 22.671], [5.844, 4.423, 24.437], [5.85, 6.864, 24.488], [4.008, 5.125, 16.291], [5.851, 9.673, 24.433], [5.902, 0.868, 16.234], [5.587, 8.696, 17.334], [9.552, 8.366, 20.858], [2.092, 7.277, 19.175], [4.662, 9.469, 12.931], [0.807, 4.309, 20.191], [0.596, 4.464, 22.48], [0.594, 7.187, 22.674], [0.605, 9.715, 22.476], [5.813, 8.562, 20.626], [2.352, 9.67, 24.431], [6.27, 7.11, 18.936], [4.097, 4.464, 22.481], [3.933, 2.062, 19.947], [0.597, 1.938, 22.674], [7.519, 4.322, 20.292], [2.326, 8.465, 20.886], [4.098, 7.185, 22.677], [9.345, 4.423, 24.435], [7.039, 0.494, 18.27], [7.602, 7.183, 22.668], [3.99, 9.557, 20.335], [4.018, 7.293, 16.546], [3.222, 9.152, 18.483], [2.352, 1.612, 24.483], [4.1, 0.466, 24.058], [4.19, 5.033, 20.447], [9.344, 6.868, 24.494], [5.354, 0.589, 20.293], [6.074, 6.228, 17.003], [9.395, 3.667, 20.763], [4.104, 9.71, 22.476], [7.598, 5.717, 24.064], [9.346, 3.053, 22.962], [5.647, 3.292, 20.86], [4.087, 3.861, 18.869], [1.492, 7.049, 14.784], [7.709, 8.586, 18.933], [7.596, 0.468, 24.062], [9.347, 8.303, 22.959], [4.184, 6.791, 18.968], [2.345, 4.42, 24.436], [9.352, 9.676, 24.427], [7.38, 3.081, 18.776], [2.673, -0.034, 17.025], [2.347, 8.301, 22.959], [3.342, 9.119, 15.752], [2.47, 0.534, 20.4], [10.819, 6.076, 19.248], [5.845, 1.616, 24.49], [5.847, 3.055, 22.962], [5.85, 8.301, 22.96], [2.341, 6.862, 24.489], [7.598, 9.713, 22.479], [0.593, 5.716, 24.065], [7.362, 10.179, 20.146], [2.534, 3.246, 20.912], [2.348, 3.054, 22.96], [4.095, 5.715, 24.067], [1.321, 3.438, 18.56], [9.346, 1.616, 24.489], [7.599, 4.461, 22.48], [0.488, 10.037, 20.464], [6.031, 5.823, 20.495], [0.757, 10.223, 16.635], [2.73, 8.666, 13.778], [6.285, 9.562, 13.224], [2.167, 6.947, 17.208], [9.766, 5.231, 15.083], [8.453, 2.155, 16.544], [9.933, 9.034, 14.542], [2.58, 1.812, 15.871], [6.634, 9.948, 16.695], [9.234, 0.42, 20.271], [1.748, 1.717, 14.37], [4.263, 7.195, 14.408], [8.051, 5.978, 19.142], [7.083, 2.211, 17.309], [2.671, 2.663, 13.262], [6.58, 9.348, 14.879], [2.338, 5.764, 20.531], [0.238, 2.578, 14.595], [1.496, 4.725, 16.173], [9.968, 9.124, 16.112], [8.421, 9.714, 16.609], [0.594, 8.789, 18.914], [6.095, 3.483, 16.481], [2.814, 3.498, 17.28], [0.691, 6.143, 15.887], [10.012, 7.436, 16.853]]}, "run_times": ["melt and quench of 2 cells with the learned potential PET-MAD, 64 runs (170 atoms): 3,135 to 6,532 s each on 4 vCPUs (AMD EPYC).", "r²SCAN relaxation, 127 runs (170 atoms): 95 to 1,466 s each on 16 vCPUs (AMD EPYC, Intel Xeon).", "HSE06 single point, 4 runs (170 atoms): 606 to 835 s each on 16 vCPUs (AMD EPYC)."]}